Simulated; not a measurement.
{"formula": "GaCrV3Se8", "space_group": "R3m", "property": "magnetocrystalline anisotropy and orbital moments", "method": {"name": "r²SCAN with spin–orbit coupling, in the projected form, by second variation, without the spins' canting", "program": "dft", "known_error": "Our tests hardly cover such a crystal, and so don't give its error. r²SCAN has no unique form for spins that can tilt. On 60 random magnets with small cells, in the DFT code but with older PAW data and coarser k-meshes, the spin–orbit part in its multicollinear form, which we trust less, differed from the projected form's by a median of 21%, and had the other sign for 6."}, "notes": ["The anisotropy is for 0 K, and includes the dipolar energy. We haven't tested the orbital moments against measurements.", "An element's sites are numbered as they come in the structure.", "The remaining notes are on the crystal's structure and ground state.", "r²SCAN can choose the wrong magnetic order, or give one to a crystal that really has none."], "caution": "Some of these results are doubtful; see the notes after them.", "values": {"anisotropy_constant_MJ_per_m3": -0.22, "anisotropy_energy_meV_per_magnetic_atom": -0.096, "easy_plane_at_right_angles_to": "c", "direction_is_clear_of_the_known_error": null, "field_that_turns_it_out_of_the_plane_T": 1.7, "spin_magnetisation_T": 0.34, "orbital_moments_μB": {"spins along c": {"Cr": -0.004, "V": -0.014, "Se1": 0.006, "Se2": 0.008, "Se3": 0.009, "Se4": 0.003}, "spins along a": {"Cr": -0.004, "V": -0.027, "Se1": 0.003, "Se2": 0.007, "Se3": 0.011, "Se4": 0.004}}}, "structure": {"cell": {"a": 7.292, "c": 18.063}, "sites": [["Ga", "3a", 0, 0, 0], ["Cr", "3a", 0, 0, 0.3761], ["V", "9b", 0.1896, 0.8104, 0.2012], ["Se", "3a", 0, 0, 0.1347], ["Se", "3a", 0, 0, 0.6253], ["Se", "9b", 0.1641, 0.8359, 0.4531], ["Se", "9b", 0.178, 0.822, 0.9501]], "relaxed_in": "r²SCAN", "starting_structure": "a calculated one from the Alexandria database"}, "ground_state": {"method": "r²SCAN", "program": "dft", "energy_above_hull_meV_per_atom": 0, "magnetic_order": "ferromagnetic"}, "notes_on_the_results": {"notes": ["These values may be far off, even in sign, since it is an insulator whose V has 1 of one spin's d orbitals, and none of the other's, over 80% full.", "Spin–orbit coupling is added to the collinear state by second variation. In r²SCAN the spin moments within atomic spheres are Cr 2.90, V 1.68, Se1 −0.09, Se2 −0.13, Se3 −0.15, Se4 −0.08 μB. The magnetic atoms are taken to be those of Cr and V. Without spin–orbit coupling, and on a rough k-mesh, the gap is about 0.1 eV.", "The spins come out lying in the plane at right angles to c. Along c they cost 0.096 meV per magnetic atom more, so K = −0.223 MJ/m³, to within about 0.023 from the k-points and their smearing. In our tests on insulators semilocal functionals have missed by as much as this K, so which direction is easiest is in some doubt.", "In meV per magnetic atom, the energy along a less that along c is made of −0.101 from spin–orbit coupling in second variation and +0.005 from the dipolar fields between the atoms (without a sample's shape). Half the change in each element's spin–orbit energy is Ga +0.002, Cr +0.001, V −0.011, Se −0.091. That splits what two elements cause together equally between them, and would add up to the first part if second order were exact.", "Orbital moments are means over a site's atoms, projected on orthogonalised (Löwdin) atomic orbitals, in second variation, and positive where parallel to the atom's spin.", "As a magnet it has no easy axis, and so no magnetic hardness.", "The dipolar part is summed over the spin density of the run without spin–orbit coupling. It leaves out each atom's field on itself, taking an atom to be all the points that lie nearest to it.", "In its projected form, r²SCAN sees the spin density only along the direction that is being tested, so a tilt of the spins away from that direction has no exchange field. Symmetry lets the spins cant when they lie along some of these directions. The projected form leaves out the energy of that canting, which can exceed the whole anisotropy, and reverse its sign. Second variation in the multicollinear form, which includes canting but can also give an ion a false anisotropy, above all one of spin ½, would make the whole energy along a less that along c −0.093 meV per magnetic atom, in place of −0.096.", "The finest k-mesh has 512 points, with a smearing of 0.05 eV. The directions are compared by their free energies at that smearing. The PAW data and the cutoff, of 528 eV, are the defaults of the DFT code.", "The remaining notes are on the crystal's structure and ground state.", "Calculated moments can open a gap as narrow as this crystal's in one that is really a metal, as r²SCAN's do in TaSe₂, though a real gap may also be wider."]}, "run_times": {"this_property": ["r²SCAN single point (13 atoms, 4×4×4 k-mesh, spin-polarised): 36 s on 4 vCPUs (Intel Xeon).", "NumPy and SciPy, dipolar sum over the spin density: 15 s on 4 vCPUs (Intel Xeon).", "r²SCAN single point with force-theorem magnetic anisotropy, continued from the converged state, 2 runs (13 atoms, 4×4×4 k-mesh, 8×8×8 k-mesh for the non-self-consistent bands, spin-polarised): 4.3 to 5.9 min each on 4 vCPUs (Intel Xeon).", "Together these used 44 vCPU-minutes."]}}